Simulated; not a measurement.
{"formula": "Co25Al4", "space_group": "I-43m", "property": "magnetic ground state among collinear orders", "method": {"name": "r²SCAN", "program": "dft", "known_error": "On metals of V to Ni other than oxides and halides in our tests, it told rightly whether a magnet has a net moment or is an antiferromagnet in 82 of 96, made strong magnets' net moments 14% too large on average, and gave moments to 13 of 22 that have no magnetic order. Its competing phases and elements may have used any of our builds. Put on one zero, their energies agreed within 0.13 meV per atom in nine of ten, but about one magnetic run in fifty ended in another state."}, "notes": ["The moments are spins alone, and a site's is that within a sphere whose radius is about 0.4 of its atom's shortest bond.", "A label such as Co1 counts that element's sites, in the structure's order.", "Moments that are too large can reverse the polarisation's sign, as they do in iron.", "r²SCAN puts the magnetic metals Cr, Fe and Co too low in energy beside many of their compounds, so one that has been made can seem unstable, most of all where that element is among its competing phases.", "In our tests r²SCAN made most magnetic metals' net moments too large, a few by over half. A weak moment can be several times too large, and even a large one may not be real."], "caution": "Some of these results are doubtful; see the notes after them.", "values": {"magnetic_order": "ferromagnetic", "kind_of_order_is_decided_in_this_method": true, "net_moment_μB_per_formula_unit": 43.01, "magnetisation_T": 1.55, "site_moments_μB": {"Co1": 1.72, "Co2": 1.86, "Co3": 1.86, "Al": -0.06}, "spin_polarisation_at_fermi_level_percent": -65, "list_of_orders": [{"order": "parallel spins", "energy_meV_per_magnetic_atom": 0}, {"order": "spins opposed in none of the Co2–Co2 pairs at 2.27 Å, none of the Co2–Co3 pairs at 2.28 Å, none of the Co2–Co2 pairs at 2.34 Å and all of the Co1–Co2 pairs at 2.70 Å", "energy_meV_per_magnetic_atom": 18.8}, {"order": "spins opposed in none of the Co2–Co2 pairs at 2.27 Å, none of the Co2–Co3 pairs at 2.28 Å, 2/3 of the Co2–Co2 pairs at 2.34 Å and 1/3 of the Co1–Co2 pairs at 2.70 Å", "energy_meV_per_magnetic_atom": 207}, {"order": "spins opposed in all of the Co2–Co2 pairs at 2.27 Å, 1/6 of the Co2–Co3 pairs at 2.28 Å, 1/3 of the Co2–Co2 pairs at 2.34 Å and half of the Co1–Co2 pairs at 2.70 Å", "energy_meV_per_magnetic_atom": 274}]}, "structure": {"cell": {"a": 8.654}, "sites": [["Co", "2a", 0, 0, 0], ["Co", "24g", 0.0926, 0.0926, 0.2837], ["Co", "24g", 0.1418, 0.1418, 0.5378], ["Al", "8c", 0.3218, 0.3218, 0.3218]], "relaxed_in": "r²SCAN", "starting_structure": "a calculated one from the Open Quantum Materials Database"}, "ground_state": {"method": "r²SCAN", "program": "dft", "energy_above_hull_meV_per_atom": 79}, "notes_on_the_results": {"notes": ["By their coarse meshes of k-points, the list's energies can be several meV off.", "The polarisation is averaged over about 0.1 eV, and is negative since it favours the minority spin.", "This is the lowest state found from 14 collinear starts. The list's distances and energies, per Co, are from rougher runs with fewer k-points, on the structure relaxed from parallel spins. With the two compared states relaxed and with the full k-points, the best other state lies 17.4 meV per Co higher. The list leaves out further states, from +208 up."]}}